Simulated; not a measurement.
{"formula": "BaGa2B2O7", "space_group": "Cmcm", "property": "large polarons", "method": {"name": "r²SCAN, by Fröhlich's model and Feynman's solution of it, from the band masses, the Born charges and the vibrations at Γ", "program": "dft", "known_error": "In our tests on six simple semiconductors and halides, the electrons' coupling lay within 20% of the value that follows from measurements in five (listed by Devreese, arXiv:cond-mat/0004497) and was half of it in CuCl (whose measured phonon we took from memory), and holes, edges of d or f bands and compounds of Pb, Bi or Po weren't tested."}, "notes": ["Masses are in electron masses, at the polar phonons' energy from each band edge, and α is the Fröhlich coupling. The model leaves out short-range forces, which can trap a carrier whatever its α.", "Here k is in the reciprocal vectors of the cell that is given.", "The remaining notes are on the crystal's structure and ground state.", "The gap in r²SCAN is typically 20 to 30% too narrow, by our tests."], "values": {"electron_frohlich_coupling": 2.36, "electron_polaron_binding_meV": 130, "electron_polaron_mass_m_e": 0.7, "hole_frohlich_coupling": null, "hole_polaron_binding_meV": null, "hole_polaron_mass_m_e": null, "mean_longitudinal_polar_phonon_meV": 53}, "structure": {"cell": {"a": 11.707, "b": 8.73, "c": 5.81}, "sites": [["Ba", "4c", 0, 0.195, 0.25], ["Ga", "8g", 0.2085, 0.9191, 0.25], ["B", "8g", 0.1114, 0.6068, 0.25], ["O", "4c", 0, 0.6662, 0.25], ["O", "8e", 0.1336, 0, 0], ["O", "8g", 0.1336, 0.4531, 0.25], ["O", "8g", 0.1989, 0.7083, 0.25]], "relaxed_in": "r²SCAN", "starting_structure": "a measured one from the Crystallography Open Database"}, "ground_state": {"method": "r²SCAN", "program": "dft", "energy_above_hull_meV_per_atom": 0, "magnetic_order": "none"}, "notes_on_the_results": {"notes": ["ε∞ is 3.05 and ε₀ is 8.15, and 1/ε∞ − 1/ε₀, as a mean over directions, is 0.205. The longitudinal polar modes that screen most lie between 16 and 171 meV. One mean stands for them only roughly.", "Electrons, at Γ: the conductivity mass is 0.44, and α uses ⟨√m⟩² = 0.44. Summed over the polar modes, α is 2.36, and with a mean phonon of 53 meV the length √(ħ/2mω) is 12.7 Å. The polaron is bound by 130 meV, and its mass is 0.70.", "Holes, at a point near k = (0, 0.67, 0): the conductivity mass is 2.9, and α uses ⟨√m⟩² = 3.6. Summed over the polar modes, α is 6.92, and with a mean phonon of 52 meV the length √(ħ/2mω) is 4.5 Å. The polaron is bound by 415 meV, and its mass is 120. With the band's anisotropy, the coupling is taken to add to the polaron's mass as α = 8.39 would in a round band. By direction and band, the masses run from about 1.3 to 7.6 or more, so one mass stands for them only roughly. The polaron's binding and mass are unsure, since so strongly coupled a carrier may well trap itself and hop, which a large polaron's model doesn't describe. None of these numbers for the holes counts as a value, since in r²SCAN another valley, or a flat stretch of the band, lies within 0.05 eV of their edge, and the model leaves that out."]}, "run_times": {"this_property": ["r²SCAN DFPT Γ-point phonons, permittivity and Born charges with their ground state (24 atoms, 36 k-points, 96-point k-mesh for the field's response in a reduced basis): 4.5 min on 16 vCPUs (AMD EPYC).", "r²SCAN single point with band energies, 2 runs (24 atoms, 36 k-points): 10 s (bands at 99 k-points) and 11 s (bands at 56 k-points) on 16 vCPUs (AMD EPYC).", "r²SCAN single point with band energies, 3 runs (24 atoms, 36 k-points): from 22 s (bands at 1 k-point) to 27 s (bands at 8 k-points) on 4 vCPUs (Intel Xeon), summing to 73 s.", "Together these used 83 vCPU-minutes."]}}